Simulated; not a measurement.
{"formula": "CsAg2(SeO3)2", "space_group": "P-1", "property": "refractive index and optical absorption", "method": {"name": "r²SCAN by independent particles, moved to HSE06's gap, without excitons, local fields, phonons or spin–orbit coupling", "program": "dft", "known_error": "We have no test on magnets, and in our tests on 54 other crystals with direct gaps over 1.2 eV, it missed the refractive index measured below the gap by 3% on average."}, "notes": ["The onsets share the error of HSE06's gap. We have no test on such magnets, and in our tests on 44 magnetic insulators of 3d metals HSE06 missed the measured gap by 0.7 eV on average.", "The remaining notes are on the crystal's structure and ground state.", "r²SCAN can choose the wrong magnetic order, or give one to a crystal that really has none."], "caution": "Some of these results are doubtful; see the notes after them.", "values": {"refractive_index_at_long_wavelengths": 2.8, "electronic_permittivity": 7.85, "refractive_index_at_589_nm": 1.84, "refractive_index_at_589_nm_by_polarisation": {"at 48° from a": 1.51, "at 24° from b": 1.89, "at 43° from a": 2.1}, "birefringence_at_long_wavelengths": 2.024, "birefringence_at_589_nm": 0.587, "abbe_number": null, "onset_of_direct_absorption_at_1_per_μm_eV": 0.79, "onset_above_band_gap_eV": 0.0, "onset_of_direct_absorption_at_10_per_μm_eV": 0.8, "direct_absorption_at_589_nm_per_μm": 4.2, "efficiency_of_an_ideal_solar_cell_0.5_μm_thick_by_direct_absorption_percent": 25.4}, "structure": {"cell": {"a": 6.152, "b": 6.202, "c": 6.49, "alpha": 67.23, "beta": 70.77, "gamma": 71.21}, "sites": [["Cs", "1a", 0, 0, 0], ["Ag", "2i", 0.2819, 0.4985, 0.768], ["Se", "2i", 0.268, 0.2808, 0.3697], ["O", "2i", 0.1204, 0.4162, 0.1484], ["O", "2i", 0.3195, 0.5268, 0.3956], ["O", "2i", 0.4659, 0.8339, 0.765]], "relaxed_in": "r²SCAN", "starting_structure": "a calculated one from the Alexandria database"}, "ground_state": {"method": "r²SCAN", "program": "dft", "energy_above_hull_meV_per_atom": 87, "magnetic_order": "antiferromagnetic"}, "notes_on_the_results": {"notes": ["Every transition is moved up by 0.51 eV, which makes the least direct gap 0.79 eV, as in HSE06. That is also its band gap.", "The transition across r²SCAN's least direct gap is weak: its Kane energy 2|p|²/m is 0.15 eV, as a mean over polarisations. No transition at that point up to 3.0 eV higher has a mean Kane energy of 1 eV. But absorption is strong just above that gap, so the transition across the least direct gap doesn't describe the edge.", "The polarisations' onsets lie close together: their spread, from where one reaches 1 per μm to where all do, is 0.08 eV.", "Up to 8 eV, the mean ε₂, smoothed by 0.1 eV, has peaks of 16 at 0.9 eV and 2.5 at 2.3 eV.", "Light of 589 nm lies above the direct gap, so the index there is the real part of a complex one, which we haven't tested and which can change fast with the wavelength. The mean index doesn't rise from 656 nm to 486, where it is 1.61 and 1.44, so it has no Abbe number.", "Sunlight (AM1.5G) offers 55.3 mA/cm² above the band gap of 0.79 eV, of which a film 500 nm thick on a mirror, with no reflection at its front, absorbs 54.7. With only the radiative loss of a perfect absorber with that gap, a film's efficiency would be 25.4%. That is as uncertain as the absorption near the edge.", "The shift exceeds the gap that it corrects, so the strength of the absorption near the edge is uncertain. Where that absorption is strong, the index is uncertain too, even at long wavelengths. In a magnet one shift for all transitions is crude, and those within an ion's own shell, which colour many such crystals, are missing. Local fields, which are strong in a molecule or a molecular ion, would lower the index most along its bonds, and can halve the birefringence.", "The remaining notes are on the crystal's structure and ground state.", "In r²SCAN, a gap as narrow as this crystal's is often half the real one, or less."]}, "run_times": {"this_property": ["HSE06 single point with band energies, 2 runs (22 atoms, 18 k-points, bands at 7 k-points, spin-polarised): 56 to 69 s each on 16 vCPUs (Intel Xeon).", "PBEsol+U single point (22 atoms, 6 k-points, spin-polarised): 11 s on 4 vCPUs (Intel Xeon).", "HSE06 single point (22 atoms, 18 k-points, spin-polarised): 56 s on 16 vCPUs (Intel Xeon).", "r²SCAN single point with independent-particle optics (22 atoms, 240 k-points, 197 bands, k·p interpolation between the k-points, spin-polarised): 4.8 min on 16 vCPUs (Intel Xeon).", "r²SCAN single point with independent-particle optics (22 atoms, 240 k-points, 1 k-point for the optics, 27 empty bands, spin-polarised): 1.7 min on 16 vCPUs (Intel Xeon).", "Together these used 2.6 vCPU-hours."]}}